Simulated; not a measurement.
{"formula": "Cs2AgCuF6", "space_group": "I4/mmm", "property": "refractive index and optical absorption", "method": {"name": "r²SCAN by independent particles, moved to HSE06's gap, without excitons, local fields, phonons or spin–orbit coupling", "program": "dft", "known_error": "We have no test on magnets, and in our tests on 54 other crystals with direct gaps over 1.2 eV, it missed the refractive index measured below the gap by 3% on average."}, "notes": ["The onsets share the error of HSE06's gap. In our tests on 44 magnetic insulators of 3d metals, HSE06 missed the measured gap, mostly an edge of absorption, by 0.7 eV on average, and was usually too wide.", "The remaining notes are on the crystal's structure and ground state.", "r²SCAN can choose the wrong magnetic order, or give one to a crystal that really has none."], "caution": "Some of these results are doubtful; see the notes after them.", "values": {"refractive_index_at_long_wavelengths": 2.23, "electronic_permittivity": 4.98, "refractive_index_at_589_nm": 4.81, "refractive_index_at_589_nm_by_polarisation": {"across c": 5.08, "along c": 4.27}, "abbe_number": null, "onset_of_direct_absorption_at_1_per_μm_eV": 2.0, "onset_above_band_gap_eV": 0.33, "onset_of_direct_absorption_at_10_per_μm_eV": 2.07, "efficiency_of_an_ideal_solar_cell_0.5_μm_thick_by_direct_absorption_percent": 18.9}, "structure": {"cell": {"a": 6.115, "c": 8.727}, "sites": [["Cs", "4d", 0, 0.5, 0.25], ["Ag", "2a", 0, 0, 0], ["Cu", "2b", 0, 0, 0.5], ["F", "4e", 0, 0, 0.2782], ["F", "8h", 0.2752, 0.2752, 0]], "relaxed_in": "r²SCAN", "starting_structure": "a calculated one from the Open Quantum Materials Database"}, "ground_state": {"method": "r²SCAN", "program": "dft", "energy_above_hull_meV_per_atom": 0, "magnetic_order": "antiferromagnetic"}, "notes_on_the_results": {"notes": ["Every transition is moved up by 1.15 eV, which makes the least direct gap 1.82 eV, as in HSE06. The band gap in HSE06 is 1.67 eV, and without phonons nothing is absorbed between the two.", "The transition across r²SCAN's least direct gap is forbidden or nearly so: its Kane energy 2|p|²/m is under 0.01 eV. The first transition at that point whose mean Kane energy is 1 eV or more lies 0.34 eV higher.", "Some polarisation reaches 1 per μm at 1.97 eV, and at 2.08 eV all of them do, a spread of 0.11 eV. By axis, it is first reached at 1.99 eV across c and 2.08 eV along c.", "Up to 9 eV, the mean ε₂, smoothed by 0.1 eV, has peaks of 17 at 2.2 eV, 1.6 at 6.1 eV and 0.74 at 8.1 eV.", "Light of 589 nm lies above the direct gap, so the index there is the real part of a complex one, which we haven't tested and which can change fast with the wavelength. The mean index doesn't rise from 656 nm to 486, where it is 3.24 and 1.44, so it has no Abbe number.", "Sunlight (AM1.5G) offers 23.5 mA/cm² above the band gap of 1.67 eV, of which a film 500 nm thick on a mirror, with no reflection at its front, absorbs 15.2 by direct transitions. With only the radiative loss of a perfect absorber with that gap, a film's efficiency would be 18.9%. That is as uncertain as the absorption near the edge.", "The shift exceeds the gap that it corrects, so the strength of the absorption near the edge is uncertain. Where that absorption is strong, the index is uncertain too, even at long wavelengths. In a magnet one shift for all transitions is crude, and those within an ion's own shell, which colour many such crystals, are missing. Its magnetic order, with its orbitals, has less symmetry than the given structure, and so adds to any difference between polarisations. Domains, or warmth, would average that part out.", "The order of its spins splits polarisations that the given structure makes alike, so the spread of the onsets is unsure, and the birefringence may owe something to that order.", "The remaining notes are on the crystal's structure and ground state.", "The crystal's structure is within 0.1 Å of space group Fm-3m.", "In its magnetic order, a distortion strains the crystal by up to 1.0% and shifts atoms by up to 0.03 Å, which is averaged out in the structure that is given.", "Without a U, the gap in r²SCAN of a compound with moments on an open d shell can be several times too narrow."]}, "run_times": {"this_property": ["HSE06 single point with band energies (20 atoms, 32 k-points, bands at 4 k-points, spin-polarised): 27 s on 16 vCPUs (AMD EPYC).", "r²SCAN single point with independent-particle optics (20 atoms, 108 k-points, 165 bands, k·p interpolation between the k-points, spin-polarised): 48 s on 16 vCPUs (AMD EPYC).", "r²SCAN single point with independent-particle optics (20 atoms, 108 k-points, 1 k-point for the optics, 27 empty bands, spin-polarised): 24 s on 16 vCPUs (AMD EPYC).", "Together these used 26 vCPU-minutes."]}}